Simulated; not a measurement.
{"formula": "MnHfBr6", "space_group": "P-31c", "property": "altermagnetism and spin splitting", "method": {"name": "r²SCAN+U+rVV10 (U = 1.7 eV on Mn)", "program": "dft", "known_error": "Its classing of a given order agreed with a second analysis for all 137 antiferromagnets in our tests, so it is as sure as the calculated order and structure."}, "notes": ["These values belong to the calculated collinear order, which may well not be the real one, and another order would have others.", "In the calculated order, spins are opposed in all of the Mn–Mn pairs at 6.22 Å and in none at 6.65 Å. The real crystal's pattern can be another.", "The values leave out spin–orbit coupling.", "The remaining notes are on the crystal's structure and ground state.", "In our tests on five chlorides and bromides, the gap in r²SCAN with a U was up to 1.5 eV too narrow.", "r²SCAN+U+rVV10 can choose the wrong magnetic order, or give one to a crystal that really has none."], "values": {"is_altermagnet": false, "largest_spin_moment_within_a_sphere_μB": 4.55}, "structure": {"cell": {"a": 6.648, "c": 12.437}, "sites": [["Mn", "2a", 0, 0, 0.25], ["Hf", "2c", "1/3", "2/3", 0.25], ["Br", "12i", 0.0189, 0.3418, 0.1277]], "relaxed_in": "r²SCAN+U+rVV10 (U = 1.7 eV on Mn)", "starting_structure": "a calculated one, made by putting other elements into a structure from the Materials Project or the Crystallography Open Database and relaxing it with the learned potential PET-OMat"}, "ground_state": {"method": "r²SCAN+U+rVV10", "program": "dft", "energy_above_hull_meV_per_atom": 0, "magnetic_order": "antiferromagnetic"}, "notes_on_the_results": {"notes": ["It isn't an altermagnet, since an inversion takes one spin's atoms to the other's, which makes the two spins' bands the same at every k-point. None of the orders that were searched is one."]}}